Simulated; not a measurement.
{"formula": "Y2CdS4", "space_group": "Fd-3m", "property": "dielectric response", "method": {"name": "r²SCAN perturbation theory for the field, and r²SCAN+rVV10 finite displacements for the vibrations, at 0 K", "program": "dft", "known_error": "In our tests against measurements, in r²SCAN, electronic permittivities of main-group and closed-shell compounds were typically 4% too high (65 crystals), and static ones under 20 were 4% off (85, mostly measured at room temperature)."}, "notes": ["The indices and the reflectance, at normal incidence, hold well below the gap and above the vibrations, and the polarisability is by Clausius and Mossotti's relation.", "Tensors have x along a and y in the plane of a and b, and a Born tensor is that of the atom at its site's listed position, with a row for each direction of the field.", "The listed frequencies are harmonic, at Γ and transverse, with each degenerate set given once. Stability away from Γ wasn't calculated.", "The remaining notes are on the crystal's structure and ground state.", "The gap in r²SCAN+rVV10 is typically 20 to 30% too narrow, by our tests."], "caution": "The crystal's structure or ground state is in some doubt; see the notes after the results.", "values": {"static_permittivity": 12.8, "electronic_permittivity": 5.54, "ionic_permittivity": 7.21, "refractive_index": 2.35, "principal_refractive_indices": [2.354, 2.354, 2.354], "birefringence": 0.0, "reflectance_below_the_gap": 0.163, "electronic_polarisability_Å3_per_formula_unit": 25.3, "static_permittivity_tensor": [[12.8, 0, 0], [0, 12.8, 0], [0, 0, 12.8]], "electronic_permittivity_tensor": [[5.54, 0, 0], [0, 5.54, 0], [0, 0, 5.54]], "born_charges_e": [{"site": "Y", "mean": 3.66, "tensor": [[3.66, 0.39, 0.39], [0.39, 3.66, 0.39], [0.39, 0.39, 3.66]]}, {"site": "Cd", "mean": 2.59}, {"site": "S", "mean": -2.48, "tensor": [[-2.48, -0.21, -0.21], [-0.21, -2.48, -0.21], [-0.21, -0.21, -2.48]]}], "infrared_active_frequencies_cm-1": [82, 187, 208, 288], "permittivity_that_each_adds": [0.8, 0.79, 4.51, 1.11], "other_optical_frequencies_cm-1": [58, 94, 115, 203, 207, 217, 226, 244, 247, 293, 330, 341], "highest_polar_longitudinal_frequency_cm-1": 345}, "structure": {"origin_choice": 2, "cell": {"a": 11.206}, "sites": [["Y", "16c", 0, 0, 0], ["Cd", "8b", 0.375, 0.375, 0.375], ["S", "32e", 0.2434, 0.2434, 0.2434]], "relaxed_in": "r²SCAN+rVV10", "starting_structure": "a calculated one from the Materials Project"}, "ground_state": {"method": "r²SCAN+rVV10", "program": "dft", "energy_above_hull_meV_per_atom": 6, "magnetic_order": "none"}, "notes_on_the_results": {"notes": ["Of the 7.21 that the ions add to the mean permittivity, 4.51 comes from the vibration at 208 cm⁻¹ (kinetic energy 61% S and 38% Y), 1.11 from that at 288 cm⁻¹ (75% S and 24% Y) and 0.80 from that at 82 cm⁻¹ (51% Cd, 30% Y and 19% S). The polar vibrations' mean frequency, weighted by what each adds and taken over inverse squares, is 166 cm⁻¹.", "The lowest optical vibration's kinetic energy is 74% Y and 26% S, and the highest one's 100% S.", "The structure's symmetry forbids piezoelectricity.", "The remaining notes are on the crystal's structure and ground state.", "Learned potentials relaxed some other structures of this formula and put them higher, and DFT didn't calculate them, so one may still be lower."]}, "run_times": {"this_property": ["r²SCAN+rVV10 finite-difference Γ-point phonons with their ground state (14 atoms, 4×4×4 k-mesh): 47 s on 16 vCPUs (Intel Xeon).", "r²SCAN DFPT permittivity and Born charges with their ground state (14 atoms, 4×4×4 k-mesh, further k-points of its own for the field's response): 19 s on 16 vCPUs (AMD EPYC).", "Together these used 18 vCPU-minutes."]}}